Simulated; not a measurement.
{"formula": "K2TaF7", "space_group": "Pnma", "property": "effective masses", "method": {"name": "r²SCAN without spin–orbit coupling or phonons, as the bare bands' conductivity masses, averaged over each edge's carriers at 300 K", "program": "The DFT code and BoltzTraP2 26.3.1"}, "notes": ["A carrier's mass is the harmonic mean over directions.", "The distance to the next band is the least at one k-point, among the states within 0.1 eV of the edge.", "A density-of-states mass gives the effective density of states at 300 K, and can lie under the conductivity mass where a band isn't parabolic.", "Spin–orbit coupling on its heavy atoms can change the masses markedly.", "Values are capped at 50 mₑ. A heavier mass is only rough, and the interpolation's noise can make it far too light.", "Coordinates of k are in the reciprocal axes of the conventional cell.", "The remaining notes are on the crystal's structure and ground state.", "A real form can lie above another if it is made at high pressure or temperature. DFT can also misrank two forms, as r²SCAN puts rutile above anatase, and hcp Co above bcc.", "The gap of a halide in r²SCAN is typically 25 to 35% too narrow, by our tests."], "caution": "Some of these results are doubtful; see the notes after them.", "values": {"electron_mass_mₑ": 25, "electron_masses_by_direction_mₑ": {"along b": 9.6, "along a": "over 50", "along c": "over 50"}, "electron_density_of_states_mass_mₑ": 23, "effective_density_of_conduction_states_at_300_K_per_cm3": 2.7e+21, "conduction_bottom_at": "Γ", "distance_to_the_next_conduction_band_eV": 0.0, "hole_mass_mₑ": 35, "hole_masses_by_direction_mₑ": {"along b": 13, "along c": "over 50", "along a": "over 50"}, "hole_density_of_states_mass_mₑ": 26, "effective_density_of_valence_states_at_300_K_per_cm3": 3.3e+21, "valence_top_at": "zone-boundary point k = (0, 0, 0.5)", "distance_to_the_next_valence_band_eV": 0.0}, "structure": {"cell": {"a": 9.538, "b": 5.79, "c": 11.602}, "sites": [["K", "4c", 0.0752, 0.25, 0.1519], ["K", "4c", 0.1286, 0.25, 0.5332], ["Ta", "4c", 0.2627, 0.25, 0.8535], ["F", "4c", 0.3334, 0.25, 0.0149], ["F", "8d", 0.0807, 0.5306, 0.3474], ["F", "8d", 0.1361, 0.0303, 0.9283], ["F", "8d", 0.2147, 0.0446, 0.7265]], "relaxed_in": "r²SCAN", "starting_structure": "a measured one from the Crystallography Open Database"}, "ground_state": {"method": "r²SCAN", "program": "dft", "energy_above_hull_meV_per_atom": 12, "magnetic_order": "none"}, "notes_on_the_results": {"notes": ["Electrons, whose edge lies at Γ: 9.64 mₑ along b, 120 along a and 140 along c, with a harmonic mean of 25.1. Their density-of-states mass, with all bands and valleys, is 22.8 mₑ. At the edge's own wavevector, the next band lies 0.01 eV higher. Among the states within 0.1 eV of the edge, that vertical distance falls to zero.", "The valence band comes within 0.02 eV of its top at Γ too.", "Holes, whose edge lies at the zone-boundary point k = (0, 0, 0.5): 12.9 mₑ along b, 200 along c and 240 along a, with a harmonic mean of 34.5. Their band comes within 0.02 eV of that edge at Γ, where the gap counts as direct. Their density-of-states mass, with all bands and valleys, is 25.7 mₑ. Two bands meet at the edge, to within 5 meV.", "The remaining notes are on the crystal's structure and ground state.", "Its volume ends 7% smaller than in the measured structure from which it began, which is beyond the usual error.", "The crystal lies 12 meV per atom above another structure of this formula, a measured one (COD 1530889) in space group P2_1/c."], "on_the_method": {"known_error": "We have no test on bands as narrow as its electrons' and holes', whose masses depend strongly on the functional, and whose real carriers often hop as small polarons."}}, "run_times": {"this_property": ["r²SCAN single point with band energies, 4 runs (40 atoms, 16 k-points): from 9 s (bands at 24 k-points) to 46 s (bands at 320 k-points) on 16 vCPUs (AMD EPYC), summing to 1.9 min.", "r²SCAN single point with band energies (40 atoms, 16 k-points, bands at 1 k-point): 25 s on 4 vCPUs (Intel Xeon).", "BoltzTraP2, band interpolation and Boltzmann transport (40 atoms, 24 bands, 56 irreducible k-points): 4 s on 4 vCPUs (Intel Xeon).", "Together these used 32 vCPU-minutes."]}}